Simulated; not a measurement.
{"material": "amorphous Sr₀.₆Hf₀.₄O₁.₄ on GaN", "family": "amorphous insulators on GaN and silicon carbide", "design": {"channel": "GaN", "host": "Sr", "guest": "Hf", "share": 0.4, "nitrogen": 0}, "what": "one cell of amorphous Sr₀.₆Hf₀.₄O₁.₄", "formula": "Hf17Sr25O59", "method": "Quenched from the melt with the learned potential PET-MAD, which also gave the vibrations, and relaxed with its cell in r²SCAN (our DFT code). The gap with vibrations is from one snapshot, so its difference from the gap at rest is noisy. A gap is at Γ. It passes over one filled level for every 20 anions, and up to as many empty ones that are spread over fewer than ten atoms. The optical permittivity is from r²SCAN in VASP.", "check_against_measurements": {"summary": "Barriers for holes were compared with 18 photoemission values from three groups, mostly of simple oxides on GaN. A change of insulator within one group's values was 0.63 eV off, against 1.03 eV for predicting no change, but among the metal oxides alone it was hardly better than predicting no change. Barriers for electrons failed the same check (1.6 eV off, no better than no change), and oxynitrides, the interface's own dipole and the other properties are unchecked.", "properties": {"barrier for holes": {"bar": "missed, with an error in a change of 0.63 eV, where 0.5 was allowed and predicting no change gives 1.03", "least_change_taken_as_resolved": "0.65 eV"}}, "failed": {"barrier for electrons": "an error in a change of 1.63 eV, against a bar of 0.50 and 1.60 for predicting no change"}}, "known_limit": "Against 12 measured cases on GaN and SiC, ten of this method's conduction edges were within about 0.8 eV, as often high as low. MgO's was about 3 eV too low, and that of an oxide of Al and Ti 1.5 eV too high. So a change in the barrier for electrons between insulators was no better than predicting none.", "caveats": ["By our own rule, a cell is partly crystallised if its cations' strongest Bragg peak is over half a perfect crystal's. Glassy ones have 0.15 to 0.4 of it, and some lie between.", "The hybrid's gaps of these glasses can miss those of real films by about 2 eV either way. Silica's is 9.9 eV against a measured 8.9 (Afanas'ev and Stesmans, 2000), and MgO's barriers on GaN are 2.3 eV for holes and 0.1 for electrons, against a measured 1.2 and 2.8 (Supardan and colleagues, 2019)."], "quench_ps": 13.8, "partly_crystallised": false, "density_g_cm3": 6.143, "optical_permittivity_zz": 3.41, "gap_ev": {"r2scan": 3.545, "hse06": 4.491, "dielectric_dependent_pbe0": 5.605, "dielectric_dependent_pbe0_with_vibrations": 5.442}, "cations": {"Hf": {"anions_around": 5.412, "median_bond_angstrom": 2.055}, "Sr": {"anions_around": 6.16, "median_bond_angstrom": 2.552}}, "largest_force_left_ev_angstrom": 0.018, "structure_from_learned_potential": {"lattice_angstrom": [[11.876, 0.0, 0.0], [0.0, 11.876, 0.0], [0.0, 0.0, 11.876]], "sites_fractional": [["Hf", 0.3051, 0.7006, 0.7273], ["Hf", 0.9063, 0.47, 0.5959], ["O", 0.2894, 0.5744, 0.8464], ["Sr", 0.622, 0.8256, 0.8905], ["Sr", 0.9799, 0.7363, 0.7349], ["O", 0.811, 0.4758, 0.7539], ["O", 0.1716, 0.4293, 0.9884], ["Sr", 0.4427, 0.0992, 0.8054], ["O", 0.2585, 0.274, 0.5625], ["O", 0.9501, 0.4366, 0.4261], ["Hf", 0.2902, 0.6623, 0.2284], ["O", 0.1767, 0.799, 0.7104], ["O", 0.0595, 0.9054, 0.1816], ["Sr", 0.3716, 0.1955, 0.4097], ["Sr", 0.6109, 0.3322, 0.9011], ["Hf", 0.3523, 0.8344, 0.0141], ["Sr", 0.1366, 0.4494, 0.7696], ["Sr", 0.55, 0.5055, 0.1715], ["O", 0.0057, 0.1466, 0.3969], ["O", 0.974, 0.6803, 0.3544], ["Hf", 0.8761, 0.5835, 0.2546], ["O", 0.0317, 0.5681, 0.6375], ["O", 0.9231, 0.868, 0.5893], ["O", 0.5872, 0.9667, 0.7102], ["O", 0.0012, 0.2462, 0.1587], ["Sr", 0.1399, 0.5631, 0.463], ["O", 0.9214, 0.9095, 0.8635], ["O", 0.401, 0.788, 0.6099], ["Hf", 0.8294, 0.3003, 0.1439], ["O", 0.511, 0.8848, 0.0681], ["Sr", 0.2433, 0.9373, 0.5746], ["Sr", 0.7919, 0.9568, 0.7064], ["O", 0.4375, 0.4383, 0.0042], ["Sr", 0.4267, 0.3859, 0.6434], ["Sr", 0.8723, 0.2525, 0.7559], ["O", 0.6973, 0.3885, 0.089], ["O", 0.7106, 0.7352, 0.7283], ["O", 0.8056, 0.2739, 0.3153], ["O", 0.4344, 0.0111, 0.5019], ["Sr", 0.6647, 0.7646, 0.1613], ["Sr", 0.929, 0.0617, 0.2289], ["O", 0.522, 0.3052, 0.4616], ["O", 0.1235, 0.9471, 0.4229], ["O", 0.2681, 0.0729, 0.7236], ["Sr", 0.9814, 0.7954, 0.0329], ["Sr", 0.8503, 0.5196, 0.9695], ["O", 0.5907, 0.6415, 0.0164], ["O", 0.2954, 0.8395, 0.1725], ["O", 0.7166, 0.5904, 0.2964], ["Sr", 0.2243, 0.0417, 0.1474], ["Hf", 0.0661, 0.8269, 0.3244], ["O", 0.5597, 0.5206, 0.8079], ["Hf", 0.5221, 0.8957, 0.5768], ["Sr", 0.4306, 0.6344, 0.4687], ["O", 0.4041, 0.081, 0.2416], ["O", 0.9129, 0.9101, 0.3649], ["Sr", 0.4387, 0.8957, 0.3034], ["O", 0.4566, 0.6784, 0.2704], ["O", 0.4254, 0.7524, 0.8581], ["Hf", 0.05, 0.2368, 0.9937], ["O", 0.0741, 0.0658, 0.6283], ["O", 0.6053, 0.8357, 0.4486], ["O", 0.0074, 0.3215, 0.6173], ["O", 0.7859, 0.3325, 0.5624], ["O", 0.8987, 0.315, 0.9663], ["O", 0.2137, 0.2254, 0.0546], ["O", 0.8413, 0.1103, 0.5508], ["Hf", 0.6792, 0.5767, 0.6916], ["Sr", 0.637, 0.1816, 0.5692], ["Hf", 0.8413, 0.0311, 0.9686], ["Sr", 0.1357, 0.969, 0.8488], ["O", 0.2143, 0.7352, 0.3661], ["O", 0.3084, 0.985, 0.9654], ["O", 0.3445, 0.6462, 0.0565], ["O", 0.025, 0.6135, 0.9064], ["O", 0.2929, 0.3067, 0.7999], ["O", 0.1881, 0.7807, 0.9526], ["O", 0.8489, 0.6751, 0.122], ["O", 0.7636, 0.1029, 0.8455], ["O", 0.009, 0.0741, 0.0023], ["Hf", 0.9063, 0.2658, 0.4534], ["Hf", 0.4589, 0.5892, 0.927], ["Hf", 0.1694, 0.1987, 0.6782], ["Sr", 0.8, 0.7642, 0.4633], ["O", 0.2913, 0.5785, 0.6134], ["O", 0.0747, 0.2329, 0.8234], ["O", 0.4563, 0.2124, 0.9739], ["O", 0.7887, 0.5819, 0.5525], ["O", 0.9198, 0.4535, 0.164], ["O", 0.5529, 0.2516, 0.7288], ["Hf", 0.3217, 0.3173, 0.9618], ["Hf", 0.1764, 0.6109, 0.9831], ["O", 0.5655, 0.5405, 0.5745], ["Hf", 0.9753, 0.0072, 0.5026], ["Sr", 0.6726, 0.4358, 0.4317], ["Sr", 0.5462, 0.0882, 0.1038], ["Sr", 0.1235, 0.4137, 0.1953], ["O", 0.7604, 0.9035, 0.0374], ["O", 0.2755, 0.5115, 0.3052], ["O", 0.1328, 0.6243, 0.1459], ["O", 0.7808, 0.1387, 0.0989]]}, "structure_after_r2scan": {"lattice_angstrom": [[11.179, -0.126, 0.159], [-0.126, 12.086, 0.053], [0.159, 0.053, 12.345]], "sites_fractional": [["Hf", 0.3129, 0.7045, 0.7212], ["Hf", 0.9215, 0.4468, 0.5947], ["O", 0.2861, 0.5869, 0.8436], ["Sr", 0.6466, 0.8273, 0.8573], ["Sr", 0.9681, 0.7312, 0.7323], ["O", 0.8114, 0.4627, 0.7505], ["O", 0.1699, 0.4406, 0.9902], ["Sr", 0.4657, 0.0954, 0.812], ["O", 0.2548, 0.2651, 0.5713], ["O", 0.992, 0.4004, 0.4439], ["Hf", 0.2969, 0.6682, 0.2158], ["O", 0.1784, 0.8021, 0.7198], ["O", 0.0638, 0.9003, 0.1942], ["Sr", 0.3555, 0.194, 0.4126], ["Sr", 0.607, 0.3408, 0.9033], ["Hf", 0.3614, 0.8401, 0.0043], ["Sr", 0.1188, 0.469, 0.7838], ["Sr", 0.5304, 0.5056, 0.1679], ["O", 0.0177, 0.1367, 0.3795], ["O", 0.9746, 0.6744, 0.3542], ["Hf", 0.8719, 0.5911, 0.2469], ["O", 0.0358, 0.5685, 0.6297], ["O", 0.929, 0.876, 0.5939], ["O", 0.6211, 0.9683, 0.693], ["O", 0.9878, 0.2399, 0.1568], ["Sr", 0.1549, 0.5606, 0.4604], ["O", 0.89, 0.9058, 0.8764], ["O", 0.4093, 0.8041, 0.6114], ["Hf", 0.8155, 0.2996, 0.146], ["O", 0.535, 0.8912, 0.0212], ["Sr", 0.244, 0.9506, 0.5968], ["Sr", 0.8364, 0.0052, 0.7104], ["O", 0.4348, 0.4448, 0.9921], ["Sr", 0.4224, 0.3865, 0.6412], ["Sr", 0.8482, 0.2643, 0.7805], ["O", 0.6821, 0.3897, 0.0912], ["O", 0.7292, 0.7146, 0.711], ["O", 0.7928, 0.2717, 0.3132], ["O", 0.4463, 0.0212, 0.5047], ["Sr", 0.6474, 0.7677, 0.1479], ["Sr", 0.9036, 0.0435, 0.2293], ["O", 0.5125, 0.303, 0.4683], ["O", 0.1464, 0.9378, 0.4266], ["O", 0.269, 0.0803, 0.7389], ["Sr", 0.979, 0.806, 0.0425], ["Sr", 0.8298, 0.5279, 0.9798], ["O", 0.6133, 0.6361, 0.9955], ["O", 0.3123, 0.8436, 0.1607], ["O", 0.7067, 0.5791, 0.2972], ["Sr", 0.2175, 0.0432, 0.1428], ["Hf", 0.0711, 0.8233, 0.3299], ["O", 0.5527, 0.5165, 0.7967], ["Hf", 0.5395, 0.9052, 0.5691], ["Sr", 0.4572, 0.6556, 0.4599], ["O", 0.3948, 0.0784, 0.2456], ["O", 0.9152, 0.9, 0.3743], ["Sr", 0.3982, 0.9026, 0.3279], ["O", 0.4687, 0.6918, 0.2579], ["O", 0.4375, 0.7547, 0.8473], ["Hf", 0.0363, 0.2237, 0.9974], ["O", 0.0647, 0.076, 0.6217], ["O", 0.6041, 0.8225, 0.448], ["O", 0.0217, 0.329, 0.6768], ["O", 0.7989, 0.3158, 0.5565], ["O", 0.8911, 0.3204, 0.9726], ["O", 0.2059, 0.2313, 0.0508], ["O", 0.8356, 0.1019, 0.5178], ["Hf", 0.684, 0.5613, 0.6822], ["Sr", 0.6282, 0.1786, 0.5652], ["Hf", 0.8273, 0.0274, 0.9846], ["Sr", 0.136, 0.9733, 0.86], ["O", 0.2298, 0.734, 0.3566], ["O", 0.3146, 0.9915, 0.9702], ["O", 0.3545, 0.653, 0.0487], ["O", 0.0156, 0.6199, 0.908], ["O", 0.2638, 0.3166, 0.8015], ["O", 0.1871, 0.7877, 0.9571], ["O", 0.842, 0.6756, 0.1195], ["O", 0.732, 0.0964, 0.8709], ["O", 0.9999, 0.0601, 0.0268], ["Hf", 0.9032, 0.2492, 0.4325], ["Hf", 0.4661, 0.595, 0.917], ["Hf", 0.1599, 0.2049, 0.6929], ["Sr", 0.8066, 0.7517, 0.4832], ["O", 0.3026, 0.592, 0.6058], ["O", 0.0399, 0.1734, 0.8403], ["O", 0.4485, 0.22, 0.9643], ["O", 0.7995, 0.5559, 0.546], ["O", 0.9118, 0.4529, 0.1756], ["O", 0.5661, 0.2564, 0.7305], ["Hf", 0.3124, 0.326, 0.9536], ["Hf", 0.1728, 0.619, 0.9835], ["O", 0.5638, 0.5359, 0.5682], ["Hf", 0.9843, 0.0055, 0.4907], ["Sr", 0.6729, 0.429, 0.4315], ["Sr", 0.5322, 0.0881, 0.0923], ["Sr", 0.1246, 0.4117, 0.1863], ["O", 0.7887, 0.9155, 0.0952], ["O", 0.2944, 0.5124, 0.2769], ["O", 0.1272, 0.6298, 0.1424], ["O", 0.7587, 0.1438, 0.1028]]}, "run_times": ["r²SCAN and HSE06 on the channel's crystal in our DFT code (4 atoms): 11 s on 16 vCPUs (Intel Xeon).", "melt, quench and vibrations of the glass with PET-MAD, 6 runs (101 atoms): 1,459 to 1,551 s each on 4 vCPUs (AMD EPYC).", "r²SCAN relaxation of the glass in our DFT code, 6 runs (101 atoms): 190 to 636 s each on 16 vCPUs (AMD EPYC, Intel Xeon).", "levels of the glass in our DFT code, once with HSE06 and twice with dielectric-dependent PBE0, 6 runs (101 atoms): 449 to 887 s each on 16 vCPUs (AMD EPYC, Intel Xeon).", "melt and quench of the insulator on the channel with PET-MAD, 10 runs (285 atoms): 770 to 1,426 s each on 16 vCPUs (AMD EPYC, Intel Xeon).", "r²SCAN relaxation of the stack in our DFT code, 10 runs (375 atoms): 594 to 1,557 s each on 16 vCPUs (AMD EPYC, Intel Xeon)."]}